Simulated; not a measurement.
{"formula": "TiO2", "space_group": "Pbcn", "property": "point defect", "of": {"defect": "Cl on O's site"}, "method": {"name": "HSE06 supercell at one k-point, with the atoms held where r²SCAN left them after a search in PBEsol, and corrected for its size", "program": "VASP 6.6.1, with our DFT code for the band gap and the permittivities, and pydefect 0.10.1 for the correction", "known_error": "Twenty donors' levels were 0.13 eV from measured ones on average, but the eight deeper than 0.1 eV were 0.3 off and the worst 1.2."}, "notes": ["Charges from +1 to −1 were calculated, in a supercell of 96 atoms whose images lie 10.6 Å apart. There, at one mean-value k-point, away from Γ, VASP relaxed ten defect structures with PBEsol, and then, with r²SCAN, the best at each charge that the defect held. A relaxation stops, often at its first step in the second functional, once it is predicted to gain under 4 meV more in the first or 8 meV in the second, and that gain is counted. One that runs out of steps may have up to 50 meV left. The size correction (after Kumagai and Oba) uses a static permittivity of 31 to 88 by axis.", "Only the nearest neighbours are listed, so longer bonds may be left out.", "In such a compound of Ti, HSE06's gap may be too wide as well as too narrow, and the levels' depths err with it.", "The remaining notes are on the crystal's structure and ground state.", "A real form can lie above another if it is made at high pressure or temperature. DFT can also misrank two forms, as r²SCAN puts rutile above anatase, and hcp Co above bcc.", "In a wide-gap oxide of Ti, V, Nb, Ta, Mo or W, the gap in r²SCAN is typically 0 to 15% below the measured edge of absorption, by our tests."], "caution": "Some of these results are doubtful; see the notes after them.", "structure": {"cell": {"a": 4.545, "b": 5.513, "c": 4.894}, "sites": [["Ti", "4c", 0, 0.1757, 0.25], ["O", "8d", 0.2289, 0.1182, 0.5808]], "relaxed_in": "r²SCAN", "starting_structure": "a measured one from the Crystallography Open Database"}, "values": {"host_band_gap_eV": 4.19, "stable_charges": [1, 0], "further_charges_may_be_stable": true, "transition_levels": [{"charges": "+1/0", "above_valence_band_eV": 3.62, "below_conduction_band_eV": 0.58}]}, "ground_state": {"method": "r²SCAN", "program": "our DFT code", "energy_above_hull_meV_per_atom": 8, "magnetic_order": "none"}, "notes_on_the_results": {"notes": ["VASP then ran HSE06 on two of the defect's structures and on the perfect cell, with the atoms held. Those are the states that were stable in r²SCAN or might become so, and the hybrid hasn't tested any other charge. The valence-band top is the perfect cell's highest level, moved by r²SCAN's step from its k-point to the true top, and the gap of 4.2 eV is HSE06's by our DFT code.", "As the Fermi level rises through the gap, the defect's charge goes from +1 to 0. (+1/0) lies 3.62 eV above the valence-band top and 0.58 eV below the conduction-band bottom. No negative state was found to be stable in the gap (but no starting structure put a second electron into the first one's distortion).", "Counting from the valence-band top, the study from r²SCAN's energies, in the same gap, has (+1/0) at 3.72 eV. That study's energy at a charge of 0 isn't plain r²SCAN's, whose self-interaction tends to spread a carrier. The trapped electron's energy is taken from its orbital, as calculated in the same structure without that carrier.", "At a charge of +1, it has 3 Ti at 2.28 to 2.36 Å and 5 O at 2.72 to 2.76 Å, where O had 3 Ti at 1.87 to 2.10 Å and 5 O at 2.58 to 2.90 Å. At a charge of 0, with one unpaired electron and 76% of the atoms' spin on two Ti, it has 3 Ti at 2.29 to 2.36 Å and 5 O at 2.72 to 2.77 Å, where O had 3 Ti at 1.87 to 2.10 Å and 5 O at 2.58 to 2.90 Å.", "With self-interaction taken out, the study in r²SCAN traps an electron 0.47 eV from the conduction-band bottom, at a charge of 0. Methods can differ by half an eV or more on such a carrier, even on one structure.", "At a charge of −1 the extra electrons spread widely from each of the search's usual starting structures that settled in PBEsol, whose conduction band lies too low. So four distorted starting structures were relaxed again at a k-point where that band lies 0.11 eV higher. None gave a settled structure with those electrons localised in the gap. A DX centre isn't ruled out.", "The remaining notes are on the crystal's structure and ground state.", "The crystal lies 8 meV per atom above another structure of this formula, a measured one (COD 7206075) in space group I4_1/amd."]}, "run_times": {"this_property": ["Our DFT code, r²SCAN single point (12 atoms, 72 k-points): 7 s on 4 vCPUs (AMD EPYC).", "Our DFT code, HSE06 single point with band energies (12 atoms, 54 k-points, bands at 4 k-points): 35 s on 16 vCPUs (AMD EPYC).", "Our DFT code, r²SCAN single point with band energies (12 atoms, 192 k-points, bands at 4 k-points): 8 s on 4 vCPUs (AMD EPYC).", "Our DFT code, r²SCAN DFPT Γ-point phonons, permittivity and Born charges with their ground state (12 atoms, 72 k-points, further k-points of its own for the field's response): 19 s on 16 vCPUs (AMD EPYC).", "pydefect, finite-size charge corrections, 17 runs: 2 to 4 s each on 4 vCPUs (AMD EPYC), summing to 41 s.", "Its runs, timed or not, include those on the perfect crystal, and the semilocal search for the defect's structures."]}}